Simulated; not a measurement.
{"step": "AlFI2* → AlFI* + I*", "face": "Ni₂Al₃(10-11)", "about": "Part of a network of reactions for the thermal atomic layer deposition of Ni2Al3 on itself. The slab was cut from the crystal at rev-vdW-DF2's lattice (a = 4.023, c = 4.895 Å), and is 8.5 Å thick, with its lowest 56% of atoms held and Al outermost. In rev-vdW-DF2 it had the lowest surface energy of 27 endings of 9 low-index faces that aren't polar, each in its smallest cell, at chemical potentials midway between those of the film's equilibria with its two neighbouring solids. In rev-vdW-DF2's tests of this slab with Cl, CO and an adatom, a finer k-mesh than the energies' moved an energy of adsorption by up to 0.01 eV (0.9%), a wider cell (where the site was the same) by 0.01 eV (0.9%), and more held layers by 0.04 eV (2.9%), where the percentages are of those energies' mean size.", "method": "Plane-wave PAW DFT in our DFT code. rev-vdW-DF2 made the structures and vibrations, from starts that learned potentials proposed, and r²SCAN+rVV10, optB88-vdW and RPBE are single points on those structures. optB88-vdW is close kin to rev-vdW-DF2, so their agreement shows little, and RPBE has no dispersion, so it binds large fragments too weakly. A star marks what is adsorbed. Each fragment is alone in its cell on a clean face, where a film that grows is crowded and rough. Energies are electronic, with no zero-point energy unless they say so. The slab is Al60Ni30, with its lowest 50 atoms held, in a cell of 1.21 nm² by 25 Å, with a dipole correction. Its k-mesh is 2×2 shifted for structures and 3×3 for energies, which are extrapolated from a Gaussian smearing of 0.2 eV. Each energy had a search for lower electronic states. rev-vdW-DF2's also tested for a magnet, and the other methods have spin only where it found one. Wavenumbers are with the slab held still, so by the reduced mass the stretch of a bond to one of its atoms is too low, by up to about half where that atom is much the lighter. Reactants and products are each at their lowest found, and apart, from runs that aren't among those timed here. Free molecules and solids were relaxed in rev-vdW-DF2 too, in cells and meshes of their own, and each method has one cutoff for them and the slab. Atoms count as bonded within 1.22 times the sum of their covalent radii plus 0.1 Å, and hollows of different stacking aren't told apart.", "search": "The learned potential PET-MAD began 18 scans and 40 guesses with the bonds half made, and refined the lowest, which it also tried at 24 other places. Another learned potential climbed from 32 copies of the lowest tops. DFT tried 3 of the lowest paths, and a lower one may exist. Moves between sites and conformers are taken to be faster than the step. One calculator jumped between all these structures, which is the likely cause of any warning on its trajectory's energy.", "known_errors": ["Against 15 barriers of small molecules on Ru, Rh, Ir and NiAl, derived from measurements (three are those of functionals that match molecular beams, one of them RPBE), the mean absolute error was 0.41 eV (46% of the mean size) in rev-vdW-DF2, 0.50 (55%) in r²SCAN+rVV10, 0.35 (39%) in optB88-vdW and 0.16 (18%) in RPBE. On average rev-vdW-DF2 put the 7 from the gas 0.56 eV (77%) too low, the 5 splittings on the surface 0.29 eV (31%) too low and the 3 recombinations 0.28 eV (22%) too high. In rev-vdW-DF2, 29 differences between them of over 0.2 eV (0.87 on average) were 58% off, and 86% had the right sign. So rev-vdW-DF2 missed our pass mark (0.2 eV and 25%, with differences under 50% off and 85% right in sign). RPBE met it. Trends between faces are barely tested. No measured case had a halogen, a precursor or a large ligand, or was on Mo or a silicide.", "In all 26 whole reactions that were checked against tabulated enthalpies (of metal halides, carbonyls and RuO₄), all four methods put the way from the gaseous precursor to the film too far uphill, by a mean 1.6 to 1.9 eV a molecule (47% to 57% of the mean size). Their spread doesn't show this error, and how it's shared among the steps is unknown.", "A random 162 steps were searched again on PET-MAD alone, about three times as hard and from another seed. In rev-vdW-DF2 its top was over 0.1 eV lower (about 14% of a typical barrier) in 24, and that much higher in 11. Only 10 of the lower ones were converged saddles that lead to the products, and those were at most 0.5 eV lower.", "As a test of the program alone, VASP made r²SCAN+rVV10 single points on the same structures for 1099 steps of smaller fragments without spin. Its barriers differed from our DFT code's by a mean 0.004 eV (0.6% of their mean size), and by at most 0.03."], "outcome": "The top is a saddle that was converged on DFT's forces, with a negative curvature along its mode. DFT relaxations from its two sides gave the structures before and after it. Those could stop at 0.05 eV/Å, so either may be a shelf and no true minimum.", "top_above_the_reactants_eV": {"rev-vdW-DF2": 0.34, "r²SCAN+rVV10": 0.27, "optB88-vdW": 0.35, "RPBE": 0.33, "range": "0.08 eV, 25% of their mean size (0.08 eV without RPBE)"}, "top_above_the_free_molecule_eV": {"rev-vdW-DF2": -2.45, "r²SCAN+rVV10": -2.62, "optB88-vdW": -2.51, "RPBE": -1.62, "range": "1.00 eV, 43% of their mean size (0.17 eV without RPBE)", "signs": "agree"}, "reaction_energy_eV": {"rev-vdW-DF2": -0.06, "r²SCAN+rVV10": 0.01, "optB88-vdW": -0.05, "RPBE": -0.18, "range": "0.19 eV, of values near zero (0.07 eV without RPBE)", "signs": "too near zero to tell"}, "rates": {"about": "By transition-state theory, at kT/h over the highest in free energy of the top and the two sides, with no tunnelling, diffusion or count of equivalent paths. Where two fragments meet, a constant is per site, and is to be multiplied by both coverages. The adsorbate's atoms vibrate harmonically on a rigid slab, with imaginary modes and those under 50 cm⁻¹ raised to that, which understates the entropy of what is loosely bound.", "°C": [200, 300, 400], "forward": {"rev-vdW-DF2_zero_point_change_to_the_top_eV": -0.01, "rev-vdW-DF2_prefactor_over_the_top_at_300_°C_per_s": "1.5e+12", "log10_rate_constant_per_s": {"rev-vdW-DF2": [8.6, 9.2, 9.7], "r²SCAN+rVV10": [9.4, 9.9, 10.2], "optB88-vdW": [8.5, 9.1, 9.6], "RPBE": [8.7, 9.3, 9.7], "range": [0.9, 0.8, 0.6], "range_without_RPBE": [0.9, 0.8, 0.6]}}, "backward": {"rev-vdW-DF2_zero_point_change_to_the_top_eV": 0.0, "rev-vdW-DF2_prefactor_over_the_top_at_300_°C_per_s": "6.6e+11", "log10_rate_constant_per_s": {"rev-vdW-DF2": [7.5, 8.3, 8.8], "r²SCAN+rVV10": [9.1, 9.6, 9.9], "optB88-vdW": [7.5, 8.3, 8.8], "RPBE": [6.4, 7.3, 8.0], "range": [2.7, 2.3, 1.9], "range_without_RPBE": [1.6, 1.3, 1.1]}}, "from_the_gas": {"about": "Of an ideal gas that is trapped at every collision, and then either leaves or takes this step, on 15 sites a nm².", "collisions_per_site_and_s_at_10_Pa": [4700.0, 4200.0, 3900.0], "log10_chance_per_collision": {"rev-vdW-DF2": [0.0, 0.0, 0.0], "r²SCAN+rVV10": [0.0, 0.0, 0.0], "optB88-vdW": [0.0, 0.0, 0.0], "RPBE": [0.0, 0.0, 0.0], "range": [0.0, 0.0, 0.0], "range_without_RPBE": [0.0, 0.0, 0.0]}}}, "in_rev-vdW-DF2": {"apart": {"AlFI2*": "Al to 1 Al; I to 1 Al (×2)", "AlFI*": "Al to 2 Al; I to 1 Al", "I*": "I to 2 Al"}, "along_the_path": {"before": {"eV_against_the_top_on_the_structures_mesh": -0.12, "parting_Al1–I3_Å": 2.77, "bonded": "Al to 2 Al; F to 1 Al; I to 1 Al"}, "top": {"eV_against_the_top_on_the_structures_mesh": 0.0, "parting_Al1–I3_Å": 3.62, "bonded": "Al to 3 Al; F to 1 Al; I to 2 Al"}, "after": {"eV_against_the_top_on_the_structures_mesh": -0.02, "parting_Al1–I3_Å": 4.19, "bonded": "Al to 4 Al; F to 1 Al; I to 2 Al"}}, "at_the_top": {"bonds_to_the_slab_Å": {"Al1–Al(s)": [2.53, 2.85, 3.1], "F2–Al(s)": [1.87], "I3–Al(s)": [2.79, 2.92]}, "own_bonds_Å": {"Al1–F2": 1.85, "Al1–I4": 2.51}, "bader_charge_e": -1.56, "bader_charges_e": {"Al1": 0.82, "F2": -0.99, "I3": -0.69, "I4": -0.71}, "work_function_eV": {"clean": 3.87, "with_it": 4.44}, "largest_move_of_a_slab_atom_Å": 0.24, "wavenumbers_cm-1": "34i 17 22 37 48 87 102 150 166 328 400 460", "structure_Å": "Al1 0.00 0.00 2.18; F2 -1.59 -0.91 1.91; I3 0.53 -3.56 2.57; I4 -0.22 1.31 4.30; Al(s) 1.24 -0.47 0.02; Al(s) 0.28 2.15 -0.03; Al(s) -1.61 -0.98 0.04; Al(s) -0.97 -3.93 0.09; Al(s) 1.81 -3.10 0.12"}}, "notes": ["No barrier was sought between the gas and its adsorbed state."], "run_times": ["a search for a fragment's poses with the learned potential PET-MAD (94 atoms): 537 s on 16 vCPUs (AMD EPYC).", "a search for a step's saddles with the learned potential PET-MAD (94 atoms): 574 s on 16 vCPUs (AMD EPYC).", "rev-vdW-DF2 search for a saddle and its ends in our DFT code, with the learned potential PET-MAD choosing the steps (94 atoms): 785 s on 16 vCPUs (AMD EPYC).", "rev-vdW-DF2 relaxation of a slab in our DFT code (90 atoms): 31 s on 16 vCPUs (AMD EPYC).", "rev-vdW-DF2 single point on a slab in our DFT code, with a search for lower electronic states, 3 runs (90 to 94 atoms): 43 to 650 s each on 16 vCPUs (AMD EPYC, Intel Xeon).", "r²SCAN+rVV10 single point on a slab in our DFT code, with a search for lower electronic states, 2 runs (90 to 94 atoms): 135 to 383 s each on 16 vCPUs (AMD EPYC, Intel Xeon).", "optB88-vdW single point on a slab in our DFT code, with a search for lower electronic states, 2 runs (90 to 94 atoms): 32 to 42 s each on 16 vCPUs (AMD EPYC).", "RPBE single point on a slab in our DFT code, with a search for lower electronic states, 2 runs (90 to 94 atoms): 35 to 42 s each on 16 vCPUs (AMD EPYC).", "searches for saddles and their ends with a learned potential, and not DFT (94 atoms): 19 s on one shared H100.", "rev-vdW-DF2 force constants of an adsorbate by finite differences in our DFT code (94 atoms): 433 s on 16 vCPUs (Intel Xeon)."]}